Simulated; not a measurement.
{"formula": "La3InTe6", "space_group": "Cmc2_1", "property": "band gap under pressure", "method": {"name": "r²SCAN+rVV10, from cells of slightly less and more volume with the shape and atoms relaxed, at 0 K", "program": "dft", "known_error": "In our tests of r²SCAN on nine mostly stiff crystals without moments, the gap's dE/d ln V was on average 1.0 eV from the measured one and its dE/dP 7 meV per GPa, though a soft crystal's error per GPa can be many times that."}, "notes": ["The slopes leave out spin–orbit coupling, which can change them.", "The remaining notes are on the crystal's structure and ground state.", "Without spin–orbit coupling, a narrow gap in r²SCAN+rVV10 of a compound of Sb, Te, Hg or Tl can be too wide as well as too narrow.", "With spin–orbit coupling a gap in r²SCAN+rVV10 is usually too narrow, so it needn't be nearer the real one than the gap without."], "caution": "The crystal's structure or ground state is in some doubt; see the notes after the results.", "values": {"gap_slope_with_pressure_meV_per_GPa": -44.7, "gap_slope_with_log_volume_eV": 1.75, "least_direct_gap_slope_with_log_volume_eV": 1.61, "hydrostatic_bulk_modulus_GPa": 39.0}, "structure": {"cell": {"a": 12.537, "b": 15.445, "c": 7.562}, "sites": [["La", "4a", 0, 0.0958, 0], ["La", "8b", 0.1821, 0.4036, 0.1065], ["In", "4a", 0, 0.2958, 0.6412], ["Te", "4a", 0, 0.2768, 0.2763], ["Te", "4a", 0, 0.4641, 0.7958], ["Te", "8b", 0.1628, 0.0369, 0.3014], ["Te", "8b", 0.1744, 0.2316, 0.8321]], "relaxed_in": "r²SCAN+rVV10", "starting_structure": "a calculated one from the Alexandria database"}, "ground_state": {"method": "r²SCAN+rVV10", "program": "dft", "energy_above_hull_meV_per_atom": 40, "band_gap_eV": 1.2, "band_gap_with_spin_orbit_eV": 1.04, "magnetic_order": "none"}, "notes_on_the_results": {"notes": ["With 2% less and more volume (steps of 0.02 in ln V), and the shape and atoms relaxed, the pressure changes by +0.81 and −0.75 GPa, which is a bulk modulus of 39.0 GPa. Each 1% of volume changes a by 0.27%, b by 0.40% and c by 0.33%.", "The r²SCAN+rVV10 gap changes by −36 meV when squeezed and by +34 meV when stretched, so dE/d ln V is 1.75 eV and dE/dP is −44.7 meV per GPa.", "The least direct gap changes by −34 meV when squeezed and by +31 meV when stretched, so its dE/d ln V is 1.61 eV and its dE/dP is −41.3 meV per GPa.", "The remaining notes are on the crystal's structure and ground state.", "The ground state's band edges weren't searched for again with spin–orbit coupling, so its gap with that may be too wide."]}, "run_times": {"this_property": ["r²SCAN+rVV10 relaxation in a fixed cell, 6 runs (20 atoms, 54 k-points): from 32 s (1 step) to 88 s (5 steps) on 16 vCPUs (AMD EPYC), summing to 5.5 min.", "r²SCAN+rVV10 single point with band energies, 3 runs (20 atoms, 3×3×3 k-mesh, bands at 24 k-points): 22 to 26 s each on 16 vCPUs (AMD EPYC), summing to 71 s.", "Together these used 1.8 vCPU-hours."]}}